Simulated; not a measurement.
{"property": "migration barrier, by several methods", "host": "CaF2", "host_structure": "fluorite-type", "defect": "interstitial Ni", "charge": 0, "unpaired_electrons": 0, "definition": "The highest point of the lowest path that was found on which the guest can travel without end in at least one direction, counted from the defect's lowest form (a form is a relaxed local minimum), at a fixed charge and spin. As for diffusion in equilibrium, the path needn't pass through that form, though a guest that starts there has to get out of it first. The guest may take a host atom's site while that atom stays beside it (within 3.3 Å for the lowest form, unless the path has a lower one, and about 4.7 Å on the way, or 0.3 Å more in the larger cell). It leaves out the energy to form the defect, and any trapping at others. That path is r²SCAN's, for travel in all three dimensions. A rough first look in r²SCAN tried the charges +2, +1 and 0. This one was taken as the lowest of those over part of the gap. It needn't be the stable one at a given Fermi level.", "in_every_method": "The structures are r²SCAN's, in fixed supercells on the host's r²SCAN lattice, and the other methods' values are at those. A method shares the doubts of those that it builds on. There is no zero-point, thermal or spin–orbit term, and the two functionals have no added dispersion term. The values are for supercells with no spin polarisation, and a state with opposite moments on two parts of the defect can be lower.", "check_against_measurements": "Only the two functionals were set against measurements of anything like this defect. The search can miss a lower form or path, which no later method would mend, and a measured barrier can include trapping or be along a harder direction.", "methods": [{"method": "r²SCAN", "program": "dft", "how": "Plane-wave PAW DFT, on the host's r²SCAN lattice, with the supercell fixed and all atoms free. Forms were relaxed from many starts and joined by climbing-image elastic bands, in r²SCAN at 420 eV, in 81 sites with one mean-value k-point. The search then went on from its low forms and hops in 324 sites with the Γ point. In all it took 80 relaxations and 55 bands in r²SCAN. r²SCAN's barrier is from single points on the deciding structures, at 520 eV with one mean-value k-point. Those runs were made earlier, and aren't among the times below.", "known_error": "It missed 10 loosely measured barriers of interstitials, most in nitrides, by 0.43 eV on average (at worst 1.15 too low).", "barrier_eV": 0.64}, {"method": "HSE06", "program": "dft", "how": "r²SCAN's value, plus the change from r²SCAN to HSE06 in self-consistent single points, in 81 sites at 520 eV with one mean-value k-point.", "known_error": "With its own structures it did about as well as r²SCAN on those.", "barrier_eV": 0.66}, {"method": "RPA+ on r²SCAN's orbitals", "program": "dft", "how": "r²SCAN's value, plus the change from r²SCAN to exact exchange with random-phase correlation and a local short-range correction, evaluated once on r²SCAN's orbitals. That is for the whole cell of 81 sites at 500 eV, without the cores' correlation, at the one k-point (½, ½, 0).", "known_error": "It wasn't checked on this sort of defect, and was no nearer than r²SCAN to other guests' measured barriers. Another k-point moved its change by up to 0.24 eV in a test with a small gap, and by 0.03 or less in four others.", "barrier_eV": 0.7, "each_run_with_its_scf": ["16.5 minutes on 32 vCPUs, with 20 GiB", "18.9 minutes on 32 vCPUs, with 20 GiB"]}, {"method": "RPA+ on HSE06's orbitals", "program": "dft", "how": "HSE06's value, plus the change from HSE06 to exact exchange with random-phase correlation and a local short-range correction, evaluated once on HSE06's orbitals. That is for the whole cell of 81 sites at 500 eV, without the cores' correlation, at the one k-point (½, ½, 0).", "known_error": "It wasn't checked on this sort of defect, and was no nearer than r²SCAN to other guests' measured barriers. Other k-points moved its change by up to 0.05 eV in five hops in Si and Ge.", "barrier_eV": 0.7, "each_run_with_its_scf": ["20.6 minutes on 32 vCPUs, with 28 GiB", "23.3 minutes on 32 vCPUs, with 28 GiB"]}, {"method": "CCSD(T) embedded in RPA+", "program": "dft", "how": "The value in RPA+ on HSE06's orbitals, plus the change when coupled cluster with singles, doubles and perturbative triples replaces it for 50 electrons on and around 1 Ni, 2 F and 2 Ca, in the same cell and at the same k-point. It keeps about 8 to 11 virtual natural orbitals for each occupied one, with an MP2 correction for more. The rest of the crystal stays in RPA+.", "known_error": "It wasn't checked on this sort of defect, and was no nearer than r²SCAN to other guests' measured barriers. A larger region or more virtual orbitals moved it by up to 0.03 eV in five simple closed-shell hops.", "barrier_eV": 0.72, "each_run_with_its_scf_and_rpa": ["50.8 minutes on 32 vCPUs, with 28 GiB", "46.6 minutes on 32 vCPUs, with 28 GiB"]}], "warnings_in_those_runs": {"correlation_precision": "With these settings, the correlated method runs partly below double precision."}, "structures": {"about": "r²SCAN's places in the smaller cell, in Å, of the atoms near the change, at the minimum and then at the saddle, where like atoms are paired by nearness. The saddle needn't lie beside the minimum, so the arrows needn't show a single hop, and an atom's periodic image may be nearer to the guest than the place that is shown. A star marks CCSD(T)'s region.", "unit_cell_ang": [[5.439, 0.0, 0.0], [0.0, 5.439, 0.0], [0.0, 0.0, 5.439]], "supercell_ang": [[0.0, 8.158, 8.158], [8.158, 0.0, 8.158], [8.158, 8.158, 0.0]], "atoms": ["Ni* 0.00 0.00 0.00 → 0.84 -0.01 0.85", "F* 0.30 1.75 -0.30 → 0.04 1.61 0.02", "F* -0.29 -1.75 0.29 → 0.04 -1.63 0.02", "Ca* 1.66 0.05 -1.66 → 1.42 -0.01 -1.53", "Ca* -1.66 -0.08 1.66 → -1.53 -0.01 1.43", "F -0.09 1.38 2.68 → -0.04 1.39 2.74", "F -0.08 -1.36 2.84 → -0.04 -1.41 2.74", "F 2.68 -1.40 -0.09 → 2.74 -1.41 -0.03", "F 2.85 1.34 -0.08 → 2.74 1.39 -0.03", "Ca 1.38 2.74 1.38 → 1.39 2.81 1.39", "Ca 1.38 -2.76 1.38 → 1.39 -2.84 1.39", "F 2.70 -1.37 2.69 → 2.72 -1.40 2.72", "F 2.69 1.35 2.70 → 2.72 1.38 2.72", "F -2.68 1.38 0.09 → -2.72 1.36 -0.01", "F 0.09 -1.40 -2.68 → -0.01 -1.38 -2.72", "F 0.08 1.34 -2.85 → -0.01 1.36 -2.72", "F -2.84 -1.36 0.08 → -2.72 -1.38 -0.01", "Ca 1.34 -0.01 4.06 → 1.35 -0.01 4.05", "Ca 4.07 -0.01 1.34 → 4.05 -0.01 1.35"]}, "run_times": ["r²SCAN single point, in the DFT code, 2 runs (82 atoms): 10 to 12 s each on 16 vCPUs (AMD EPYC).", "HSE06 single point, in the DFT code, 2 runs (82 atoms): 46 to 55 s each on 16 vCPUs (AMD EPYC).", "RPA+ single point on r²SCAN's orbitals, in the DFT code, 2 runs (82 atoms): 993 to 1,134 s each on 32 vCPUs (AMD EPYC).", "RPA+ single point on HSE06's orbitals, in the DFT code, 2 runs (82 atoms): 1,241 to 1,402 s each on 32 vCPUs (AMD EPYC).", "CCSD(T) within RPA+ single point on HSE06's orbitals, in the DFT code, 2 runs (82 atoms): 2,795 to 3,049 s each on 32 vCPUs (AMD EPYC)."]}